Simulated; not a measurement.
{"material": "amorphous Nd₀.₇Ta₀.₃O₁.₈ on GaN", "family": "amorphous insulators on GaN and silicon carbide", "design": {"channel": "GaN", "host": "Nd", "guest": "Ta", "share": 0.3, "nitrogen": 0}, "what": "one periodic stack of amorphous Nd₀.₇Ta₀.₃O₁.₈ and GaN(0001), with two interfaces", "formula": "Ga120Nd25Ta11H18N120O74", "method": "Quenched from the melt with the learned potential PET-MAD, and partly relaxed in r²SCAN (our DFT code) with the channel's inner planes held. The barriers use this stack's line-up, HSE06 edges for the channel, and dielectric-dependent PBE0 edges for the vibrating glass. The channel is two mirrored halves, whose backs are capped with hydrogen and face each other across a gap.", "check_against_measurements": {"summary": "Barriers for holes were compared with 18 photoemission values from three groups, mostly of simple oxides on GaN. A change of insulator within one group's values was 0.63 eV off, against 1.03 eV for predicting no change, but among the metal oxides alone it was hardly better than predicting no change. Barriers for electrons failed the same check (1.6 eV off, no better than no change), and oxynitrides, the interface's own dipole and the other properties are unchecked.", "properties": {"barrier for holes": {"bar": "missed, with an error in a change of 0.63 eV, where 0.5 was allowed and predicting no change gives 1.03", "least_change_taken_as_resolved": "0.65 eV"}}, "failed": {"barrier for electrons": "an error in a change of 1.63 eV, against a bar of 0.50 and 1.60 for predicting no change"}}, "caveats": ["The learned potential treated Nd as La. DFT has Nd with its 4f shell in the core, so the edges leave out any 4f levels.", "The hybrid's gaps of these glasses can miss those of real films by about 2 eV either way. Silica's is 9.9 eV against a measured 8.9 (Afanas'ev and Stesmans, 2000), and MgO's barriers on GaN are 2.3 eV for holes and 0.1 for electrons, against a measured 1.2 and 2.8 (Supardan and colleagues, 2019)."], "caution": "Some of these results are doubtful; see the notes after them.", "quench_ps": 13.8, "barriers_ev": {"electrons": 1.752, "holes": 0.632}, "r2scan_gap_at_one_k_point_ev": 2.128, "largest_force_left_ev_angstrom": 1.387, "structure_from_learned_potential": {"lattice_angstrom": [[9.567, 5.524, 0.0], [-9.567, 5.524, 0.0], [0.0, 0.0, 47.15]], "sites_fractional": [["Ga", 0.0016, 0.5022, 0.5978], ["Ga", 0.1688, 0.8335, 0.5942], ["Ga", 0.003, 0.0033, 0.5866], ["Ga", 0.1702, 0.3366, 0.5969], ["Ga", 0.3306, 0.665, 0.5931], ["Ga", 0.334, 0.1677, 0.5958], ["Ga", 0.5071, 0.4993, 0.5963], ["Ga", 0.666, 0.8327, 0.596], ["Ga", 0.5001, 0.9998, 0.5865], ["Ga", 0.6638, 0.3305, 0.5968], ["Ga", 0.8354, 0.6732, 0.5966], ["Ga", 0.8329, 0.1658, 0.5968], ["N", 0.164, 0.6649, 0.5807], ["N", 0.333, 0.9993, 0.5803], ["N", 0.1689, 0.171, 0.5809], ["N", 0.3383, 0.5004, 0.5821], ["N", 0.5012, 0.8326, 0.5807], ["N", 0.5004, 0.3318, 0.5814], ["N", 0.6694, 0.6708, 0.5817], ["N", 0.8322, 0.9993, 0.5818], ["N", 0.6691, 0.1668, 0.5813], ["N", 0.8332, 0.5018, 0.5837], ["N", 0.0034, 0.8358, 0.5809], ["N", 0.9988, 0.3333, 0.5831], ["Ga", 0.1654, 0.6654, 0.5397], ["Ga", 0.3314, 0.0, 0.5388], ["Ga", 0.1693, 0.1699, 0.5391], ["Ga", 0.3345, 0.4993, 0.5405], ["Ga", 0.5001, 0.8312, 0.5388], ["Ga", 0.5006, 0.3337, 0.5404], ["Ga", 0.6669, 0.6666, 0.5404], ["Ga", 0.831, 0.9999, 0.5393], ["Ga", 0.6693, 0.1695, 0.5393], ["Ga", 0.8338, 0.5003, 0.5413], ["Ga", 0.9998, 0.8312, 0.539], ["Ga", 0.0004, 0.3342, 0.5411], ["N", 0.0, 0.5, 0.5264], ["N", 0.1667, 0.8333, 0.5264], ["N", 0.0, 0.0, 0.5264], ["N", 0.1667, 0.3333, 0.5264], ["N", 0.3333, 0.6667, 0.5264], ["N", 0.3333, 0.1667, 0.5264], ["N", 0.5, 0.5, 0.5264], ["N", 0.6667, 0.8333, 0.5264], ["N", 0.5, 0.0, 0.5264], ["N", 0.6667, 0.3333, 0.5264], ["N", 0.8333, 0.6667, 0.5264], ["N", 0.8333, 0.1667, 0.5264], ["Ga", 0.0, 0.5, 0.4849], ["Ga", 0.1667, 0.8333, 0.4849], ["Ga", 0.0, 0.0, 0.4849], ["Ga", 0.1667, 0.3333, 0.4849], ["Ga", 0.3333, 0.6667, 0.4849], ["Ga", 0.3333, 0.1667, 0.4849], ["Ga", 0.5, 0.5, 0.4849], ["Ga", 0.6667, 0.8333, 0.4849], ["Ga", 0.5, 0.0, 0.4849], ["Ga", 0.6667, 0.3333, 0.4849], ["Ga", 0.8333, 0.6667, 0.4849], ["Ga", 0.8333, 0.1667, 0.4849], ["N", 0.1667, 0.6667, 0.4713], ["N", 0.3333, 1.0, 0.4713], ["N", 0.1667, 0.1667, 0.4713], ["N", 0.3333, 0.5, 0.4713], ["N", 0.5, 0.8333, 0.4713], ["N", 0.5, 0.3333, 0.4713], ["N", 0.6667, 0.6667, 0.4713], ["N", 0.8333, 1.0, 0.4713], ["N", 0.6667, 0.1667, 0.4713], ["N", 0.8333, 0.5, 0.4713], ["N", 0.0, 0.8333, 0.4713], ["N", 1.0, 0.3333, 0.4713], ["Ga", 0.1667, 0.6667, 0.4298], ["Ga", 0.3333, 1.0, 0.4298], ["Ga", 0.1667, 0.1667, 0.4298], ["Ga", 0.3333, 0.5, 0.4298], ["Ga", 0.5, 0.8333, 0.4298], ["Ga", 0.5, 0.3333, 0.4298], ["Ga", 0.6667, 0.6667, 0.4298], ["Ga", 0.8333, 1.0, 0.4298], ["Ga", 0.6667, 0.1667, 0.4298], ["Ga", 0.8333, 0.5, 0.4298], ["Ga", 0.0, 0.8333, 0.4298], ["Ga", 1.0, 0.3333, 0.4298], ["N", 0.0, 0.5, 0.4162], ["N", 0.1667, 0.8333, 0.4162], ["N", 0.0, 0.0, 0.4162], ["N", 0.1667, 0.3333, 0.4162], ["N", 0.3333, 0.6667, 0.4162], ["N", 0.3333, 0.1667, 0.4162], ["N", 0.5, 0.5, 0.4162], ["N", 0.6667, 0.8333, 0.4162], ["N", 0.5, 0.0, 0.4162], ["N", 0.6667, 0.3333, 0.4162], ["N", 0.8333, 0.6667, 0.4162], ["N", 0.8333, 0.1667, 0.4162], ["Ga", 0.0, 0.5, 0.3747], ["Ga", 0.1667, 0.8333, 0.3747], ["Ga", 0.0, 0.0, 0.3747], ["Ga", 0.1667, 0.3333, 0.3747], ["Ga", 0.3333, 0.6667, 0.3747], ["Ga", 0.3333, 0.1667, 0.3747], ["Ga", 0.5, 0.5, 0.3747], ["Ga", 0.6667, 0.8333, 0.3747], ["Ga", 0.5, 0.0, 0.3747], ["Ga", 0.6667, 0.3333, 0.3747], ["Ga", 0.8333, 0.6667, 0.3747], ["Ga", 0.8333, 0.1667, 0.3747], ["N", 0.1667, 0.6667, 0.3612], ["N", 0.3333, 1.0, 0.3612], ["N", 0.1667, 0.1667, 0.3612], ["N", 0.3333, 0.5, 0.3612], ["N", 0.5, 0.8333, 0.3612], ["N", 0.5, 0.3333, 0.3612], ["N", 0.6667, 0.6667, 0.3612], ["N", 0.8333, 1.0, 0.3612], ["N", 0.6667, 0.1667, 0.3612], ["N", 0.8333, 0.5, 0.3612], ["N", 0.0, 0.8333, 0.3612], ["N", 1.0, 0.3333, 0.3612], ["H", 0.3333, 1.0, 0.3395], ["H", 0.1667, 0.1667, 0.3395], ["H", 0.3333, 0.5, 0.3395], ["H", 0.5, 0.8333, 0.3395], ["H", 0.6667, 0.6667, 0.3395], ["H", 0.6667, 0.1667, 0.3395], ["H", 0.8333, 0.5, 0.3395], ["H", 0.0, 0.8333, 0.3395], ["H", 1.0, 0.3333, 0.3395], ["Ga", 0.0008, 0.5043, 0.9979], ["Ga", 0.1651, 0.8343, 0.9978], ["Ga", 0.9963, 0.9997, 0.9994], ["Ga", 0.1666, 0.3398, 0.9967], ["Ga", 0.3339, 0.6708, 0.998], ["Ga", 0.3337, 0.1703, 0.0086], ["Ga", 0.4994, 0.5039, 0.9986], ["Ga", 0.6646, 0.8543, 0.9985], ["Ga", 0.4927, 0.9981, 0.0036], ["Ga", 0.6652, 0.3255, 0.999], ["Ga", 0.8292, 0.6685, 0.0055], ["Ga", 0.8406, 0.1761, 0.0034], ["N", 0.1666, 0.6701, 0.0125], ["N", 0.3264, 0.9999, 0.0151], ["N", 0.165, 0.1706, 0.0123], ["N", 0.3332, 0.5021, 0.0124], ["N", 0.496, 0.8332, 0.0148], ["N", 0.504, 0.3376, 0.0134], ["N", 0.665, 0.6781, 0.0111], ["N", 0.8358, 0.0055, 0.0143], ["N", 0.665, 0.1646, 0.0151], ["N", 0.8282, 0.4987, 0.0123], ["N", 0.9986, 0.8335, 0.0134], ["N", 0.0073, 0.3437, 0.0142], ["Ga", 0.1672, 0.6669, 0.0541], ["Ga", 0.332, 0.9977, 0.0566], ["Ga", 0.164, 0.1678, 0.0554], ["Ga", 0.3324, 0.5003, 0.0541], ["Ga", 0.4992, 0.8319, 0.0556], ["Ga", 0.503, 0.3362, 0.0558], ["Ga", 0.665, 0.6686, 0.0549], ["Ga", 0.8331, 0.0, 0.0555], ["Ga", 0.6667, 0.1665, 0.056], ["Ga", 0.8336, 0.4985, 0.0551], ["Ga", 0.0018, 0.8346, 0.0554], ["Ga", 0.0023, 0.3358, 0.0552], ["N", 0.0, 0.5, 0.0687], ["N", 0.1667, 0.8333, 0.0687], ["N", 0.0, 0.0, 0.0687], ["N", 0.1667, 0.3333, 0.0687], ["N", 0.3333, 0.6667, 0.0687], ["N", 0.3333, 0.1667, 0.0687], ["N", 0.5, 0.5, 0.0687], ["N", 0.6667, 0.8333, 0.0687], ["N", 0.5, 0.0, 0.0687], ["N", 0.6667, 0.3333, 0.0687], ["N", 0.8333, 0.6667, 0.0687], ["N", 0.8333, 0.1667, 0.0687], ["Ga", 0.0, 0.5, 0.1102], ["Ga", 0.1667, 0.8333, 0.1102], ["Ga", 0.0, 0.0, 0.1102], ["Ga", 0.1667, 0.3333, 0.1102], ["Ga", 0.3333, 0.6667, 0.1102], ["Ga", 0.3333, 0.1667, 0.1102], ["Ga", 0.5, 0.5, 0.1102], ["Ga", 0.6667, 0.8333, 0.1102], ["Ga", 0.5, 0.0, 0.1102], ["Ga", 0.6667, 0.3333, 0.1102], ["Ga", 0.8333, 0.6667, 0.1102], ["Ga", 0.8333, 0.1667, 0.1102], ["N", 0.1667, 0.6667, 0.1237], ["N", 0.3333, 1.0, 0.1237], ["N", 0.1667, 0.1667, 0.1237], ["N", 0.3333, 0.5, 0.1237], ["N", 0.5, 0.8333, 0.1237], ["N", 0.5, 0.3333, 0.1237], ["N", 0.6667, 0.6667, 0.1237], ["N", 0.8333, 1.0, 0.1237], ["N", 0.6667, 0.1667, 0.1237], ["N", 0.8333, 0.5, 0.1237], ["N", 0.0, 0.8333, 0.1237], ["N", 1.0, 0.3333, 0.1237], ["Ga", 0.1667, 0.6667, 0.1652], ["Ga", 0.3333, 1.0, 0.1652], ["Ga", 0.1667, 0.1667, 0.1652], ["Ga", 0.3333, 0.5, 0.1652], ["Ga", 0.5, 0.8333, 0.1652], ["Ga", 0.5, 0.3333, 0.1652], ["Ga", 0.6667, 0.6667, 0.1652], ["Ga", 0.8333, 1.0, 0.1652], ["Ga", 0.6667, 0.1667, 0.1652], ["Ga", 0.8333, 0.5, 0.1652], ["Ga", 0.0, 0.8333, 0.1652], ["Ga", 1.0, 0.3333, 0.1652], ["N", 0.0, 0.5, 0.1788], ["N", 0.1667, 0.8333, 0.1788], ["N", 0.0, 0.0, 0.1788], ["N", 0.1667, 0.3333, 0.1788], ["N", 0.3333, 0.6667, 0.1788], ["N", 0.3333, 0.1667, 0.1788], ["N", 0.5, 0.5, 0.1788], ["N", 0.6667, 0.8333, 0.1788], ["N", 0.5, 0.0, 0.1788], ["N", 0.6667, 0.3333, 0.1788], ["N", 0.8333, 0.6667, 0.1788], ["N", 0.8333, 0.1667, 0.1788], ["Ga", 0.0, 0.5, 0.2203], ["Ga", 0.1667, 0.8333, 0.2203], ["Ga", 0.0, 0.0, 0.2203], ["Ga", 0.1667, 0.3333, 0.2203], ["Ga", 0.3333, 0.6667, 0.2203], ["Ga", 0.3333, 0.1667, 0.2203], ["Ga", 0.5, 0.5, 0.2203], ["Ga", 0.6667, 0.8333, 0.2203], ["Ga", 0.5, 0.0, 0.2203], ["Ga", 0.6667, 0.3333, 0.2203], ["Ga", 0.8333, 0.6667, 0.2203], ["Ga", 0.8333, 0.1667, 0.2203], ["N", 0.1667, 0.6667, 0.2339], ["N", 0.3333, 1.0, 0.2339], ["N", 0.1667, 0.1667, 0.2339], ["N", 0.3333, 0.5, 0.2339], ["N", 0.5, 0.8333, 0.2339], ["N", 0.5, 0.3333, 0.2339], ["N", 0.6667, 0.6667, 0.2339], ["N", 0.8333, 1.0, 0.2339], ["N", 0.6667, 0.1667, 0.2339], ["N", 0.8333, 0.5, 0.2339], ["N", 0.0, 0.8333, 0.2339], ["N", 1.0, 0.3333, 0.2339], ["H", 0.3333, 1.0, 0.2555], ["H", 0.1667, 0.1667, 0.2555], ["H", 0.3333, 0.5, 0.2555], ["H", 0.5, 0.8333, 0.2555], ["H", 0.6667, 0.6667, 0.2555], ["H", 0.6667, 0.1667, 0.2555], ["H", 0.8333, 0.5, 0.2555], ["H", 0.0, 0.8333, 0.2555], ["H", 1.0, 0.3333, 0.2555], ["Ta", 0.7724, 0.5869, 0.7908], ["Nd", 0.6053, 0.9872, 0.7934], ["O", 0.8554, 0.7124, 0.6347], ["O", 0.1696, 0.8527, 0.9596], ["O", 0.9891, 0.9909, 0.9612], ["O", 0.7817, 0.7469, 0.8077], ["O", 0.8456, 0.3511, 0.8517], ["O", 0.0233, 0.9692, 0.7275], ["O", 0.5587, 0.0875, 0.914], ["O", 0.5725, 0.1026, 0.8368], ["O", 0.4265, 0.1036, 0.7213], ["Nd", 0.6057, 0.4107, 0.9268], ["O", 0.1816, 0.5949, 0.9076], ["Ta", 0.2565, 0.5068, 0.7231], ["O", 0.6475, 0.2778, 0.9604], ["O", 0.8936, 0.0398, 0.6798], ["Nd", 0.988, 0.6718, 0.9259], ["O", 0.1476, 0.388, 0.8521], ["O", 0.4154, 0.5619, 0.8784], ["O", 0.6166, 0.8304, 0.6931], ["O", 0.9902, 0.5161, 0.9595], ["O", 0.2989, 0.4702, 0.761], ["Nd", 0.9899, 0.3535, 0.9279], ["O", 0.7108, 0.3853, 0.7579], ["O", 0.2221, 0.5541, 0.6814], ["O", 0.7811, 0.6597, 0.933], ["O", 0.1087, 0.3285, 0.7143], ["Nd", 0.135, 0.7839, 0.7935], ["O", 0.6556, 0.3061, 0.635], ["O", 0.3567, 0.6873, 0.9596], ["Nd", 0.4567, 0.1474, 0.6667], ["O", 0.8023, 0.1217, 0.9169], ["O", 0.8228, 0.693, 0.7011], ["O", 0.1622, 0.3412, 0.9573], ["O", 0.6238, 0.5671, 0.765], ["O", 0.627, 0.0725, 0.6812], ["O", 0.3417, 0.846, 0.6781], ["O", 0.9343, 0.5595, 0.7964], ["Ta", 0.6624, 0.1069, 0.9472], ["Ta", 0.2227, 0.0269, 0.7258], ["Nd", 0.694, 0.0494, 0.8714], ["O", 0.547, 0.5141, 0.6343], ["O", 0.0528, 0.1715, 0.8018], ["Ta", 0.7801, 0.283, 0.7403], ["O", 0.4324, 0.5386, 0.7102], ["Nd", 0.0182, 0.3211, 0.6651], ["O", 0.265, 0.1932, 0.7459], ["O", 0.6459, 0.8441, 0.6352], ["O", 0.6716, 0.9349, 0.962], ["O", 0.6614, 0.0896, 0.744], ["Nd", 0.0573, 0.9067, 0.8642], ["Nd", 0.4954, 0.3729, 0.7348], ["O", 0.0554, 0.9373, 0.8118], ["Ta", 0.1948, 0.7009, 0.6577], ["Nd", 0.3318, 0.3366, 0.86], ["O", 0.0192, 0.0273, 0.9021], ["Nd", 0.4535, 0.8963, 0.7209], ["O", 0.4211, 0.8897, 0.872], ["O", 0.8173, 0.1363, 0.6354], ["O", 0.9021, 0.7184, 0.7614], ["O", 0.203, 0.8644, 0.7431], ["Nd", 0.3453, 0.8532, 0.9261], ["O", 0.165, 0.82, 0.6328], ["O", 0.305, 0.097, 0.8542], ["Nd", 0.186, 0.0844, 0.9329], ["O", 0.8571, 0.382, 0.7066], ["Ta", 0.7781, 0.4672, 0.8645], ["O", 0.8207, 0.4378, 0.9042], ["Ta", 0.9075, 0.9803, 0.8106], ["O", 0.827, 0.9641, 0.7728], ["O", 0.1728, 0.3374, 0.6352], ["O", 0.9283, 0.3113, 0.7624], ["O", 0.3735, 0.9481, 0.8022], ["O", 0.6493, 0.836, 0.8892], ["Nd", 0.7569, 0.5035, 0.6625], ["O", 0.5957, 0.4225, 0.8763], ["O", 0.0206, 0.5148, 0.6373], ["O", 0.8461, 0.2207, 0.9658], ["O", 0.2123, 0.0256, 0.6863], ["O", 0.2348, 0.6046, 0.8046], ["Nd", 0.2608, 0.6316, 0.8605], ["O", 0.8901, 0.6611, 0.8698], ["Nd", 0.7445, 0.7824, 0.7369], ["Ta", 0.7163, 0.9847, 0.6655], ["O", 0.5656, 0.3694, 0.6908], ["O", 0.4349, 0.5069, 0.8172], ["O", 0.3264, 0.6806, 0.6317], ["O", 0.1905, 0.8053, 0.8421], ["O", 0.8559, 0.9252, 0.8492], ["Nd", 0.3558, 0.5203, 0.9296], ["O", 0.3159, 0.134, 0.6325], ["O", 0.8049, 0.0908, 0.8209], ["O", 0.704, 0.4909, 0.8264], ["O", 0.5027, 0.7677, 0.763], ["O", 0.4774, 0.0022, 0.965], ["Nd", 0.9909, 0.6354, 0.7274], ["O", 0.3428, 0.3061, 0.9104], ["O", 0.5154, 0.7737, 0.8201], ["O", 0.2183, 0.6454, 0.7339], ["Nd", 0.99, 0.3473, 0.8165], ["Ta", 0.3793, 0.985, 0.8428], ["Nd", 0.8031, 0.8894, 0.927], ["O", 0.502, 0.4875, 0.9604], ["Nd", 0.043, 0.1671, 0.7525], ["O", 0.0447, 0.6882, 0.6813], ["Ta", 0.402, 0.6192, 0.7924], ["Nd", 0.9887, 0.8757, 0.6694], ["O", 0.1729, 0.8892, 0.9053], ["Nd", 0.6356, 0.6879, 0.852], ["Nd", 0.4646, 0.6196, 0.6616]]}, "structure_after_r2scan": {"lattice_angstrom": [[9.567, 5.524, 0.0], [-9.567, 5.524, 0.0], [0.0, 0.0, 47.15]], "sites_fractional": [["Ga", 0.0007, 0.502, 0.5989], ["Ga", 0.1688, 0.8343, 0.5951], ["Ga", 0.0028, 0.0035, 0.5884], ["Ga", 0.1662, 0.3334, 0.5976], ["Ga", 0.3276, 0.6648, 0.5955], ["Ga", 0.3334, 0.1683, 0.5965], ["Ga", 0.5031, 0.5029, 0.5983], ["Ga", 0.6637, 0.8331, 0.5978], ["Ga", 0.4986, 0.0006, 0.5881], ["Ga", 0.6615, 0.3327, 0.5987], ["Ga", 0.8361, 0.6771, 0.5974], ["Ga", 0.8317, 0.168, 0.5977], ["N", 0.1631, 0.6651, 0.5814], ["N", 0.3321, 0.9996, 0.5804], ["N", 0.1681, 0.1705, 0.5809], ["N", 0.3342, 0.5004, 0.583], ["N", 0.4989, 0.8323, 0.5818], ["N", 0.4996, 0.3364, 0.5824], ["N", 0.6673, 0.6718, 0.5825], ["N", 0.8311, 0.0, 0.583], ["N", 0.6673, 0.1689, 0.5821], ["N", 0.8326, 0.5035, 0.5846], ["N", 0.0039, 0.8368, 0.581], ["N", 0.9971, 0.3337, 0.5833], ["Ga", 0.1655, 0.6653, 0.5405], ["Ga", 0.3315, 0.0, 0.5393], ["Ga", 0.169, 0.1696, 0.5396], ["Ga", 0.3341, 0.4995, 0.5413], ["Ga", 0.4995, 0.8311, 0.5398], ["Ga", 0.5007, 0.3347, 0.5412], ["Ga", 0.6663, 0.6666, 0.5411], ["Ga", 0.831, 0.9999, 0.5402], ["Ga", 0.6688, 0.1697, 0.54], ["Ga", 0.8337, 0.5005, 0.5421], ["Ga", 0.0, 0.8316, 0.5395], ["Ga", 0.0003, 0.3344, 0.5415], ["N", 0.0, 0.5, 0.5264], ["N", 0.1667, 0.8333, 0.5264], ["N", 0.0, 0.0, 0.5264], ["N", 0.1667, 0.3333, 0.5264], ["N", 0.3333, 0.6667, 0.5264], ["N", 0.3333, 0.1667, 0.5264], ["N", 0.5, 0.5, 0.5264], ["N", 0.6667, 0.8333, 0.5264], ["N", 0.5, 0.0, 0.5264], ["N", 0.6667, 0.3333, 0.5264], ["N", 0.8333, 0.6667, 0.5264], ["N", 0.8333, 0.1667, 0.5264], ["Ga", 0.0, 0.5, 0.4849], ["Ga", 0.1667, 0.8333, 0.4849], ["Ga", 0.0, 0.0, 0.4849], ["Ga", 0.1667, 0.3333, 0.4849], ["Ga", 0.3333, 0.6667, 0.4849], ["Ga", 0.3333, 0.1667, 0.4849], ["Ga", 0.5, 0.5, 0.4849], ["Ga", 0.6667, 0.8333, 0.4849], ["Ga", 0.5, 0.0, 0.4849], ["Ga", 0.6667, 0.3333, 0.4849], ["Ga", 0.8333, 0.6667, 0.4849], ["Ga", 0.8333, 0.1667, 0.4849], ["N", 0.1667, 0.6667, 0.4713], ["N", 0.3333, 1.0, 0.4713], ["N", 0.1667, 0.1667, 0.4713], ["N", 0.3333, 0.5, 0.4713], ["N", 0.5, 0.8333, 0.4713], ["N", 0.5, 0.3333, 0.4713], ["N", 0.6667, 0.6667, 0.4713], ["N", 0.8333, 1.0, 0.4713], ["N", 0.6667, 0.1667, 0.4713], ["N", 0.8333, 0.5, 0.4713], ["N", 0.0, 0.8333, 0.4713], ["N", 1.0, 0.3333, 0.4713], ["Ga", 0.1667, 0.6667, 0.4298], ["Ga", 0.3333, 1.0, 0.4298], ["Ga", 0.1667, 0.1667, 0.4298], ["Ga", 0.3333, 0.5, 0.4298], ["Ga", 0.5, 0.8333, 0.4298], ["Ga", 0.5, 0.3333, 0.4298], ["Ga", 0.6667, 0.6667, 0.4298], ["Ga", 0.8333, 1.0, 0.4298], ["Ga", 0.6667, 0.1667, 0.4298], ["Ga", 0.8333, 0.5, 0.4298], ["Ga", 0.0, 0.8333, 0.4298], ["Ga", 1.0, 0.3333, 0.4298], ["N", 0.0, 0.5, 0.4162], ["N", 0.1667, 0.8333, 0.4162], ["N", 0.0, 0.0, 0.4162], ["N", 0.1667, 0.3333, 0.4162], ["N", 0.3333, 0.6667, 0.4162], ["N", 0.3333, 0.1667, 0.4162], ["N", 0.5, 0.5, 0.4162], ["N", 0.6667, 0.8333, 0.4162], ["N", 0.5, 0.0, 0.4162], ["N", 0.6667, 0.3333, 0.4162], ["N", 0.8333, 0.6667, 0.4162], ["N", 0.8333, 0.1667, 0.4162], ["Ga", 0.0, 0.5, 0.3747], ["Ga", 0.1667, 0.8333, 0.3747], ["Ga", 0.0, 0.0, 0.3747], ["Ga", 0.1667, 0.3333, 0.3747], ["Ga", 0.3333, 0.6667, 0.3747], ["Ga", 0.3333, 0.1667, 0.3747], ["Ga", 0.5, 0.5, 0.3747], ["Ga", 0.6667, 0.8333, 0.3747], ["Ga", 0.5, 0.0, 0.3747], ["Ga", 0.6667, 0.3333, 0.3747], ["Ga", 0.8333, 0.6667, 0.3747], ["Ga", 0.8333, 0.1667, 0.3747], ["N", 0.1667, 0.6667, 0.3612], ["N", 0.3333, 1.0, 0.3612], ["N", 0.1667, 0.1667, 0.3612], ["N", 0.3333, 0.5, 0.3612], ["N", 0.5, 0.8333, 0.3612], ["N", 0.5, 0.3333, 0.3612], ["N", 0.6667, 0.6667, 0.3612], ["N", 0.8333, 1.0, 0.3612], ["N", 0.6667, 0.1667, 0.3612], ["N", 0.8333, 0.5, 0.3612], ["N", 0.0, 0.8333, 0.3612], ["N", 1.0, 0.3333, 0.3612], ["H", 0.3333, 1.0, 0.3395], ["H", 0.1667, 0.1667, 0.3395], ["H", 0.3333, 0.5, 0.3395], ["H", 0.5, 0.8333, 0.3395], ["H", 0.6667, 0.6667, 0.3395], ["H", 0.6667, 0.1667, 0.3395], ["H", 0.8333, 0.5, 0.3395], ["H", 0.0, 0.8333, 0.3395], ["H", 1.0, 0.3333, 0.3395], ["Ga", 0.0017, 0.5019, 0.9976], ["Ga", 0.1647, 0.8299, 0.9972], ["Ga", 0.0008, 0.9984, 0.9988], ["Ga", 0.1669, 0.3364, 0.9964], ["Ga", 0.337, 0.6667, 0.9969], ["Ga", 0.3347, 0.1692, 0.0079], ["Ga", 0.5023, 0.5015, 0.9975], ["Ga", 0.6657, 0.8474, 0.9986], ["Ga", 0.4937, 0.9948, 0.0025], ["Ga", 0.6659, 0.3215, 0.9978], ["Ga", 0.8283, 0.6664, 0.9933], ["Ga", 0.8409, 0.1732, 0.0028], ["N", 0.1701, 0.6676, 0.0122], ["N", 0.328, 0.9982, 0.0142], ["N", 0.1665, 0.1695, 0.0129], ["N", 0.3352, 0.4985, 0.012], ["N", 0.4975, 0.8309, 0.0144], ["N", 0.5056, 0.335, 0.0131], ["N", 0.6684, 0.6748, 0.01], ["N", 0.838, 0.0034, 0.0138], ["N", 0.6653, 0.1616, 0.0148], ["N", 0.8283, 0.4988, 0.0101], ["N", 0.9958, 0.827, 0.0115], ["N", 0.0072, 0.3407, 0.0139], ["Ga", 0.1677, 0.6665, 0.0537], ["Ga", 0.3319, 0.9973, 0.0559], ["Ga", 0.164, 0.1677, 0.0552], ["Ga", 0.3331, 0.5, 0.0536], ["Ga", 0.4994, 0.8315, 0.0551], ["Ga", 0.5035, 0.3363, 0.0553], ["Ga", 0.6684, 0.6687, 0.0531], ["Ga", 0.8336, 0.9999, 0.055], ["Ga", 0.6666, 0.1665, 0.0555], ["Ga", 0.8331, 0.501, 0.0531], ["Ga", 0.9987, 0.831, 0.0534], ["Ga", 0.0023, 0.3358, 0.0548], ["N", 0.0, 0.5, 0.0687], ["N", 0.1667, 0.8333, 0.0687], ["N", 0.0, 0.0, 0.0687], ["N", 0.1667, 0.3333, 0.0687], ["N", 0.3333, 0.6667, 0.0687], ["N", 0.3333, 0.1667, 0.0687], ["N", 0.5, 0.5, 0.0687], ["N", 0.6667, 0.8333, 0.0687], ["N", 0.5, 0.0, 0.0687], ["N", 0.6667, 0.3333, 0.0687], ["N", 0.8333, 0.6667, 0.0687], ["N", 0.8333, 0.1667, 0.0687], ["Ga", 0.0, 0.5, 0.1102], ["Ga", 0.1667, 0.8333, 0.1102], ["Ga", 0.0, 0.0, 0.1102], ["Ga", 0.1667, 0.3333, 0.1102], ["Ga", 0.3333, 0.6667, 0.1102], ["Ga", 0.3333, 0.1667, 0.1102], ["Ga", 0.5, 0.5, 0.1102], ["Ga", 0.6667, 0.8333, 0.1102], ["Ga", 0.5, 0.0, 0.1102], ["Ga", 0.6667, 0.3333, 0.1102], ["Ga", 0.8333, 0.6667, 0.1102], ["Ga", 0.8333, 0.1667, 0.1102], ["N", 0.1667, 0.6667, 0.1237], ["N", 0.3333, 1.0, 0.1237], ["N", 0.1667, 0.1667, 0.1237], ["N", 0.3333, 0.5, 0.1237], ["N", 0.5, 0.8333, 0.1237], ["N", 0.5, 0.3333, 0.1237], ["N", 0.6667, 0.6667, 0.1237], ["N", 0.8333, 1.0, 0.1237], ["N", 0.6667, 0.1667, 0.1237], ["N", 0.8333, 0.5, 0.1237], ["N", 0.0, 0.8333, 0.1237], ["N", 1.0, 0.3333, 0.1237], ["Ga", 0.1667, 0.6667, 0.1652], ["Ga", 0.3333, 1.0, 0.1652], ["Ga", 0.1667, 0.1667, 0.1652], ["Ga", 0.3333, 0.5, 0.1652], ["Ga", 0.5, 0.8333, 0.1652], ["Ga", 0.5, 0.3333, 0.1652], ["Ga", 0.6667, 0.6667, 0.1652], ["Ga", 0.8333, 1.0, 0.1652], ["Ga", 0.6667, 0.1667, 0.1652], ["Ga", 0.8333, 0.5, 0.1652], ["Ga", 0.0, 0.8333, 0.1652], ["Ga", 1.0, 0.3333, 0.1652], ["N", 0.0, 0.5, 0.1788], ["N", 0.1667, 0.8333, 0.1788], ["N", 0.0, 0.0, 0.1788], ["N", 0.1667, 0.3333, 0.1788], ["N", 0.3333, 0.6667, 0.1788], ["N", 0.3333, 0.1667, 0.1788], ["N", 0.5, 0.5, 0.1788], ["N", 0.6667, 0.8333, 0.1788], ["N", 0.5, 0.0, 0.1788], ["N", 0.6667, 0.3333, 0.1788], ["N", 0.8333, 0.6667, 0.1788], ["N", 0.8333, 0.1667, 0.1788], ["Ga", 0.0, 0.5, 0.2203], ["Ga", 0.1667, 0.8333, 0.2203], ["Ga", 0.0, 0.0, 0.2203], ["Ga", 0.1667, 0.3333, 0.2203], ["Ga", 0.3333, 0.6667, 0.2203], ["Ga", 0.3333, 0.1667, 0.2203], ["Ga", 0.5, 0.5, 0.2203], ["Ga", 0.6667, 0.8333, 0.2203], ["Ga", 0.5, 0.0, 0.2203], ["Ga", 0.6667, 0.3333, 0.2203], ["Ga", 0.8333, 0.6667, 0.2203], ["Ga", 0.8333, 0.1667, 0.2203], ["N", 0.1667, 0.6667, 0.2339], ["N", 0.3333, 1.0, 0.2339], ["N", 0.1667, 0.1667, 0.2339], ["N", 0.3333, 0.5, 0.2339], ["N", 0.5, 0.8333, 0.2339], ["N", 0.5, 0.3333, 0.2339], ["N", 0.6667, 0.6667, 0.2339], ["N", 0.8333, 1.0, 0.2339], ["N", 0.6667, 0.1667, 0.2339], ["N", 0.8333, 0.5, 0.2339], ["N", 0.0, 0.8333, 0.2339], ["N", 1.0, 0.3333, 0.2339], ["H", 0.3333, 1.0, 0.2555], ["H", 0.1667, 0.1667, 0.2555], ["H", 0.3333, 0.5, 0.2555], ["H", 0.5, 0.8333, 0.2555], ["H", 0.6667, 0.6667, 0.2555], ["H", 0.6667, 0.1667, 0.2555], ["H", 0.8333, 0.5, 0.2555], ["H", 0.0, 0.8333, 0.2555], ["H", 1.0, 0.3333, 0.2555], ["Ta", 0.7527, 0.5619, 0.7877], ["Nd", 0.6169, 0.9605, 0.7955], ["O", 0.8514, 0.7266, 0.6347], ["O", 0.1769, 0.8407, 0.9586], ["O", 0.0146, 0.0038, 0.9608], ["O", 0.7544, 0.7221, 0.8052], ["O", 0.8816, 0.3567, 0.8523], ["O", 0.0072, 0.9443, 0.7256], ["O", 0.5633, 0.0556, 0.9122], ["O", 0.5812, 0.0694, 0.8382], ["O", 0.415, 0.1049, 0.7221], ["Nd", 0.6076, 0.3948, 0.9271], ["O", 0.1888, 0.5679, 0.9076], ["Ta", 0.2343, 0.4954, 0.7266], ["O", 0.6348, 0.2573, 0.9596], ["O", 0.8854, 0.0519, 0.6811], ["Nd", 0.0016, 0.6619, 0.9268], ["O", 0.1676, 0.3436, 0.8559], ["O", 0.43, 0.5384, 0.8813], ["O", 0.6079, 0.8458, 0.6954], ["O", 0.0028, 0.509, 0.9591], ["O", 0.2932, 0.4488, 0.7619], ["Nd", 0.9893, 0.3435, 0.9275], ["O", 0.6535, 0.3626, 0.7689], ["O", 0.2039, 0.542, 0.6845], ["O", 0.8112, 0.6649, 0.9486], ["O", 0.091, 0.3153, 0.7166], ["Nd", 0.1575, 0.7364, 0.7932], ["O", 0.6439, 0.3158, 0.6369], ["O", 0.3678, 0.6724, 0.9588], ["Nd", 0.4493, 0.1625, 0.6696], ["O", 0.8127, 0.1035, 0.9165], ["O", 0.7812, 0.6977, 0.6968], ["O", 0.1609, 0.3376, 0.9571], ["O", 0.5712, 0.5501, 0.7693], ["O", 0.6073, 0.076, 0.681], ["O", 0.3255, 0.8197, 0.683], ["O", 0.9192, 0.5424, 0.7815], ["Ta", 0.6653, 0.0878, 0.9462], ["Ta", 0.2087, 0.0129, 0.7263], ["Nd", 0.6901, 0.0066, 0.8733], ["O", 0.534, 0.531, 0.6368], ["O", 0.0494, 0.1189, 0.7987], ["Ta", 0.7778, 0.299, 0.7553], ["O", 0.4234, 0.5521, 0.7136], ["Nd", 0.0178, 0.3178, 0.6665], ["O", 0.2367, 0.176, 0.7454], ["O", 0.6378, 0.853, 0.6369], ["O", 0.6806, 0.9246, 0.9614], ["O", 0.6569, 0.1062, 0.7504], ["Nd", 0.0721, 0.8761, 0.8622], ["Nd", 0.4615, 0.3583, 0.7378], ["O", 0.0428, 0.87, 0.8086], ["Ta", 0.1764, 0.6922, 0.6599], ["Nd", 0.3572, 0.3137, 0.8625], ["O", 0.0213, 0.9738, 0.9018], ["Nd", 0.4632, 0.9204, 0.7224], ["O", 0.4299, 0.8503, 0.8725], ["O", 0.8103, 0.1466, 0.6366], ["O", 0.8363, 0.6825, 0.7556], ["O", 0.1974, 0.8546, 0.745], ["Nd", 0.3565, 0.8265, 0.9245], ["O", 0.1651, 0.8142, 0.6335], ["O", 0.3137, 0.0649, 0.8537], ["Nd", 0.197, 0.0483, 0.9309], ["O", 0.8481, 0.3909, 0.7218], ["Ta", 0.8032, 0.4609, 0.8662], ["O", 0.8257, 0.4207, 0.9073], ["Ta", 0.9046, 0.9277, 0.809], ["O", 0.8086, 0.9361, 0.7718], ["O", 0.153, 0.3096, 0.6354], ["O", 0.9143, 0.2771, 0.7741], ["O", 0.3828, 0.9191, 0.8026], ["O", 0.6734, 0.8081, 0.891], ["Nd", 0.7193, 0.5209, 0.6629], ["O", 0.6161, 0.4201, 0.8763], ["O", 0.0215, 0.5069, 0.6384], ["O", 0.8432, 0.2132, 0.965], ["O", 0.2023, 0.0124, 0.6866], ["O", 0.2428, 0.5659, 0.8073], ["Nd", 0.2764, 0.5959, 0.86], ["O", 0.9189, 0.6484, 0.8767], ["Nd", 0.6872, 0.7503, 0.7373], ["Ta", 0.7078, 0.996, 0.6662], ["O", 0.5368, 0.3741, 0.6926], ["O", 0.4428, 0.4787, 0.821], ["O", 0.317, 0.6723, 0.6341], ["O", 0.1998, 0.7672, 0.8418], ["O", 0.8726, 0.8801, 0.8482], ["Nd", 0.3508, 0.4933, 0.9296], ["O", 0.3143, 0.1283, 0.6327], ["O", 0.8135, 0.0488, 0.8252], ["O", 0.7556, 0.5118, 0.8285], ["O", 0.4922, 0.7572, 0.7643], ["O", 0.4807, 0.9828, 0.9637], ["Nd", 0.9817, 0.6411, 0.729], ["O", 0.3632, 0.2768, 0.9128], ["O", 0.5203, 0.7444, 0.8219], ["O", 0.1717, 0.6066, 0.7427], ["Nd", 0.0023, 0.2837, 0.8215], ["Ta", 0.3866, 0.9493, 0.8431], ["Nd", 0.8229, 0.8836, 0.9288], ["O", 0.5083, 0.4782, 0.9594], ["Nd", 0.0091, 0.135, 0.7512], ["O", 0.0205, 0.6795, 0.6815], ["Ta", 0.4177, 0.5899, 0.7934], ["Nd", 0.9679, 0.8769, 0.6736], ["O", 0.1914, 0.8622, 0.9043], ["Nd", 0.6451, 0.661, 0.8524], ["Nd", 0.4545, 0.6388, 0.6669]]}, "definitions": "The barrier for holes is the channel's valence edge less the insulator's, and that for electrons is the insulator's conduction edge less the channel's. By our own rule, the glass's valence edge passes over one filled level for every 20 anions, which in oxides usually puts it 0.2 to 0.7 eV under the highest, and with nitrogen can put it further. Its conduction edge passes over up to as many empty levels that are spread over fewer than ten atoms.", "notes_on_the_results": {"known_limit": "Against 12 measured cases on GaN and SiC, ten of this method's conduction edges were within about 0.8 eV, as often high as low. MgO's was about 3 eV too low, and that of an oxide of Al and Ti 1.5 eV too high. So a change in the barrier for electrons between insulators was no better than predicting none. Where our DFT code holds a lanthanide's 4f shell in the core, it uses pslibrary's PAW files with an added f projector. That projector was set by agreement with VASP, so a repeat in VASP isn't wholly independent. "}, "run_times": ["r²SCAN and HSE06 on the channel's crystal in our DFT code (4 atoms): 11 s on 16 vCPUs (Intel Xeon).", "melt, quench and vibrations of the glass with PET-MAD, 6 runs (95 atoms): 1,737 to 1,846 s each on 4 vCPUs (AMD EPYC).", "r²SCAN relaxation of the glass in our DFT code, 6 runs (95 atoms): 216 to 646 s each on 16 vCPUs (AMD EPYC, Intel Xeon).", "levels of the glass in our DFT code, once with HSE06 and twice with dielectric-dependent PBE0, 6 runs (95 atoms): 263 to 421 s each on 16 vCPUs (AMD EPYC, Intel Xeon).", "melt and quench of the insulator on the channel with PET-MAD, 10 runs (278 atoms): 672 to 1,370 s each on 16 vCPUs (AMD EPYC, Intel Xeon).", "r²SCAN relaxation of the stack in our DFT code, 10 runs (368 atoms): 558 to 1,104 s each on 16 vCPUs (AMD EPYC, Intel Xeon)."]}